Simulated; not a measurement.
{"formula": "SrPdGe", "space_group": "P2_1/c", "property": "plasma frequency and Fermi velocity", "method": {"name": "r²SCAN", "program": "The DFT code and BoltzTraP2 26.3.1", "known_error": "In our tests on 28 metals, its plasma frequencies missed the measured ones by 13% in the median and were mostly too high, most of all in the magnets Fe and FeSn, at 1.7 and 2.6 times the measured."}, "notes": ["BoltzTraP2 interpolated the bands from 585 irreducible k-points. The sums over the Fermi surface are at 300 K, without spin–orbit coupling. The plasma frequency is Drude's, unscreened. All electrons are taken to have one mean free path λ, which isn't calculated. Correlations that make electrons heavier are left out."], "values": {"plasma_frequency_eV": 2.56, "rms_fermi_velocity_1e5_m_per_s": 4.86, "resistivity_times_mean_free_path_1e-16_ohm_m2": 38.2, "lowest_plasma_frequency_eV": 2.3, "highest_plasma_frequency_eV": 2.86, "resistivity_times_mean_free_path_along_best_axis_1e-16_ohm_m2": 32.1, "resistivity_times_mean_free_path_along_worst_axis_1e-16_ohm_m2": 48.6}, "structure": {"cell": {"a": 6.361, "b": 6.325, "c": 7.971, "beta": 118.21}, "sites": [["Sr", "4e", 0.1996, 0.1396, 0.3845], ["Pd", "4e", 0.3898, 0.6008, 0.316], ["Ge", "4e", 0.2558, 0.6377, 0.561]], "relaxed_in": "r²SCAN", "starting_structure": "a calculated one from the Alexandria database"}, "ground_state": {"method": "r²SCAN", "program": "dft", "energy_above_hull_meV_per_atom": 0, "magnetic_order": "none"}, "notes_on_the_results": {"notes": ["The plasma frequency is 2.86 eV at 11° from [10−1], 2.48 along b and 2.30 at 4° from [101], with a root mean square of 2.56. On their own k-mesh, these sums have 0.25 states per eV and atom at the Fermi level.", "The resistivity times λ is 32.1 × 10⁻¹⁶ Ω m² at 18° from a, 37.2 along b and 48.6 at 18° from the normal to the ab plane, with a harmonic mean of 38.2."]}, "run_times": {"this_property": ["r²SCAN single point with band energies, 5 runs (12 atoms, 160 k-points): from 13 s (bands at 90 k-points) to 38 s (bands at 585 k-points) on 16 vCPUs (AMD EPYC), summing to 2.0 min.", "BoltzTraP2, band interpolation and Boltzmann transport, 3 runs (12 atoms, 4 bands): from 3 s (90 irreducible k-points) to 5 s (585 irreducible k-points) on 4 vCPUs (AMD EPYC), summing to 11 s.", "Together these used 34 vCPU-minutes."]}}